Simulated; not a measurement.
{"formula": "CaMg3(CO3)4", "space_group": "R32", "property": "point defect", "of": {"defect": "Mg on Ca's site"}, "method": {"name": "r²SCAN supercell at one k-point, searched from several starting structures in PBEsol, corrected for its size, and set against HSE06's band edges", "program": "VASP 6.6.1, with our DFT code for the band edges and the permittivity, and pydefect 0.10.1 for the correction", "known_error": "This sort of defect wasn't checked systematically, but donors' levels deeper than 0.1 eV were 0.4 eV from measured ones on average, and anion vacancies' 0.6 eV; formation energies were 0.5 eV off for Schottky and Frenkel pairs, nearly all in halides, and a like calculation of neutral oxygen vacancies was 0.8 eV off."}, "notes": ["Charges from +2 to −2 were calculated, in a supercell of 80 atoms whose images lie 9.5 Å apart. There, at one mean-value k-point, away from Γ, VASP relaxed 15 defect structures with PBEsol, and then, with r²SCAN, the best at each charge that the defect held. A relaxation stops, often at its first step in the second functional, once it is predicted to gain under 4 meV more in the first or 8 meV in the second, and that gain is counted. One that runs out of steps may have up to 50 meV left. The size correction (after Kumagai and Oba) uses a static permittivity of 7.8 to 8.5 by axis.", "O₂ is taken as no richer than at 1000 K and 1 bar, and all else is at 0 K.", "An electron that might trap itself beside it wasn't sought. This Mg has its usual valence at a charge of 0, so at −2 the last electrons may be trapped on the host's atoms beside it. Only the nearest neighbours are listed, so longer bonds may be left out. HSE06 often makes so wide a gap too narrow, by a few tenths of an eV or, in the widest, by over 2 eV, so levels may lie further from one edge or both than is given, and one just inside the true gap may be missed. The edges' error also passes into the formation energies of charged states, and of those with a shallow or localised carrier.", "The remaining notes are on the crystal's structure and ground state.", "The gap in r²SCAN is typically 20 to 30% too narrow, by our tests."], "caution": "Some of these results are doubtful; see the notes after them.", "structure": {"cell": {"a": 9.507, "c": 7.773}, "sites": [["Ca", "3a", 0, 0, 0], ["Mg", "9d", 0.5438, 0, 0], ["C", "3b", 0, 0, 0.5], ["C", "9e", 0.4553, 0, 0.5], ["O", "9e", 0.5909, 0, 0.5], ["O", "9e", 0.8649, 0, 0.5], ["O", "18f", 0.0106, 0.2088, 0.1826]], "relaxed_in": "r²SCAN", "starting_structure": "a measured one from the Crystallography Open Database"}, "values": {"host_band_gap_eV": 7.04, "stable_charges": [0], "further_charges_may_be_stable": true, "transition_levels": [], "formation_energy_with_fermi_level_at_valence_band_top_eV": {"0": 0.74}, "formation_energy_with_fermi_level_in_mid_gap_eV": 0.74, "growth_for_these_energies": {"favours_the_defect": "most", "chemical_potentials_from_elements_at_0_K_eV": {"Mg": -3.39, "Ca": -4.57}, "in_equilibrium_with": ["the phases into which the crystal would decompose, in its place", "solid MgCO₃ from the Materials Project", "solid CaMg(CO₃)₂ from the Materials Project"]}}, "ground_state": {"method": "r²SCAN", "program": "our DFT code", "energy_above_hull_meV_per_atom": 5, "magnetic_order": "none"}, "notes_on_the_results": {"notes": ["Aligned by the mean electrostatic potential, HSE06's valence-band top lies 0.93 eV below r²SCAN's, and its conduction-band bottom 0.46 eV above r²SCAN's, whose gap is 5.64 eV with the supercell's settings. Unless it is said below, a deep level stays put while those edges move, so its depth changes by that edge's shift.", "At a charge of 0, it has 6 O at 2.22 Å, where Ca had 6 O at 2.40 Å. At a charge of −1, with one unpaired electron and 59% of the atoms' spin on one C, it has 5 O at 2.01 to 2.21 Å, where Ca had 6 O at 2.40 Å (of which 2 O are now 2.79 to 2.86 Å away), and lies 0.6 Å off the site. At a charge of −2, it has 5 O at 1.97 to 2.26 Å, where Ca had 6 O at 2.40 Å (of which 2 O are now 2.93 to 2.98 Å away), and lies 0.7 Å off the site, and one O atom has moved 0.7 Å towards the defect's site. At a charge of +1 the defect has the localised hole. 57% of its orbital is on one O, with 36% in all on two more O nearby. The first O's bond to C, of 1.29 Å, hardly changes, and its 2 bonds to Mg, of 2.09 to 2.22 Å, lengthen by between 0.03 and 0.77 Å. The O moves 0.44 Å relative to those neighbours.", "These energies put the crystal 5 meV per atom above its competing phases of other formulas, which is within the functional's error, so it is taken as level with them, which narrows the chemical potentials' range or fixes them.", "The following capture's numbers are only for information, and aren't settled, since the energy of one of its two charges isn't. At a charge of +1 the defect can capture an electron from the conduction-band bottom, which frees 6.16 eV. The atoms then move, by 3.9 amu^½ Å in mass-weighted distance, and give 1.41 eV to phonons, so the emission peaks at 4.75 eV. Of that relaxation, 0.49 eV is the correction for the cell's size, mostly for the ions' polarisation beyond it. The motion and its forces are only those within the cell. By the forces that set off that motion, the phonons' mean energy is 84 meV, and so the Huang–Rhys factor is 17. That makes the band 0.81 eV wide at half its height in the cold, and 0.84 eV at 300 K. The two states' parabolas cross 4.0 eV up, which is the classical barrier to capture without light. Any error in HSE06's gap passes into these energies.", "At a charge of −1, but for the move of the conduction-band bottom to HSE06's, electrons are bound hardly more deeply than in the perfect crystal, if at all, and may lie on the host. So that charge isn't counted. A hole traps itself beside it by 0.87 eV, and in the perfect crystal by 1.09 eV, so the defect hardly binds it, and the energy and levels at a charge of +1 aren't counted. Whether a charge more negative than 0 is stable isn't known, since that turns on an energy that this method can't give.", "These numbers aren't settled, and are only for information. With the Fermi level at the valence-band top, the formation energy came out at −0.13 eV at a charge of +1, 7.05 eV at −1 and 13.38 eV at −2. A localised carrier's energy is from an orbital of the distorted cell without it, and moves with its band edge from r²SCAN to HSE06. Counted from the valence-band top, the runs put the level (+1/0) at 0.87 eV, the level (0/−1) at 6.31 eV and the level (−1/−2) at 6.33 eV."]}, "run_times": {"this_property": ["Our DFT code, r²SCAN single point (20 atoms, 54 k-points): 12 s on 4 vCPUs (AMD EPYC).", "Our DFT code, HSE06 single point with band energies (20 atoms, 3×3×3 k-mesh, bands at 4 k-points): 36 s on 16 vCPUs (AMD EPYC).", "Our DFT code, r²SCAN single point with band energies (20 atoms, 100 k-points, bands at 4 k-points): 14 s on 4 vCPUs (AMD EPYC).", "Our DFT code, r²SCAN DFPT Γ-point phonons, permittivity and Born charges with their ground state (20 atoms, 54 k-points, further k-points of its own for the field's response): 31 s on 16 vCPUs (AMD EPYC).", "pydefect, finite-size charge corrections, 17 runs: 2 to 5 s each on 4 vCPUs, summing to 43 s.", "Its runs, timed or not, include those on the perfect crystal, and any on an element, but not those behind its hull of competing phases."]}}